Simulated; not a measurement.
{"formula": "Ba2GeP2", "space_group": "P2_1/c", "property": "point defect", "of": {"defect": "S on P's site", "site": ["P", "4e", 0.2369, 0.5988, 0.6582]}, "method": {"name": "r²SCAN+rVV10 supercell at one k-point, searched from several starting structures in PBEsol, corrected for its size, and set against HSE06's band edges", "program": "VASP 6.6.1, with our DFT code for the band edges and the permittivity, and pydefect 0.10.1 for the correction"}, "notes": ["Charges from +3 to −1 were calculated, in a supercell of 60 atoms whose images lie 9.5 Å apart. There, at one mean-value k-point, away from Γ, VASP relaxed 18 defect structures with PBEsol, and then, with r²SCAN+rVV10, the best at each charge that the defect held. A relaxation stops, often at its first step in the second functional, once it is predicted to gain under 4 meV more in the first or 8 meV in the second, and that gain is counted. One that runs out of steps may have up to 50 meV left. The size correction (after Kumagai and Oba) uses a static permittivity of 14.8 to 19.2 by axis. Of two sites it is on the one that is lowest at a charge of +1, by 0.02 eV in PBEsol. Its other charges were started only there, and on another site its levels may differ.", "Only the nearest neighbours are listed, so longer bonds may be left out."], "caution": "Some of these results are doubtful; see the notes after them.", "structure": {"cell": {"a": 8.561, "b": 9.536, "c": 7.493, "beta": 105.97}, "sites": [["Ba", "4e", 0.0077, 0.1427, 0.2611], ["Ba", "4e", 0.4805, 0.6628, 0.0993], ["Ge", "4e", 0.357, 0.0296, 0.9737], ["P", "4e", 0.2369, 0.5988, 0.6582], ["P", "4e", 0.2446, 0.096, 0.6726]], "relaxed_in": "r²SCAN+rVV10", "starting_structure": "a calculated one from the Materials Project"}, "values": {"host_band_gap_eV": 0.94, "stable_charges": null, "transition_levels": [{"charges": "+1/0", "above_valence_band_eV": null, "below_conduction_band_eV": null}, {"charges": "0/-1", "above_valence_band_eV": null, "below_conduction_band_eV": null}], "formation_energy_with_fermi_level_at_valence_band_top_eV": {"+1": 0.67, "0": null, "-1": 2.16}, "formation_energy_with_fermi_level_in_mid_gap_eV": null, "growth_for_these_energies": {"favours_the_defect": "most", "chemical_potentials_from_elements_at_0_K_eV": {"S": -2.96, "P": -0.74}, "in_equilibrium_with": ["elemental Ge", "solid BaS from the Materials Project"]}, "unpaired_electrons": {"+1": 0, "0": 1, "-1": 0}}, "ground_state": {"method": "r²SCAN+rVV10", "program": "our DFT code", "energy_above_hull_meV_per_atom": 0, "magnetic_order": "none"}, "notes_on_the_results": {"notes": ["Aligned by the mean electrostatic potential, HSE06's valence-band top lies 0.19 eV below r²SCAN+rVV10's, and its conduction-band bottom 0.10 eV above r²SCAN+rVV10's, whose gap is 0.65 eV with the supercell's settings. Unless it is said below, a deep level stays put while those edges move, so its depth changes by that edge's shift.", "At a charge of +1, it has 1 Ge at 2.34 Å, where P had 1 Ge at 2.29 Å. At a charge of −1, it has 5 Ba at 3.01 to 3.63 Å and 1 Ge at 3.16 Å, where P had 1 Ge at 2.29 Å and 3 Ba at 3.20 to 3.29 Å, and lies 0.7 Å off the site. At a charge of 0 the defect has the localised electron. 18% of its orbital is on one Ge, with 18% on another Ge and 7% on one P nearby. The first Ge's 2 bonds to P, of 2.27 Å, lengthen by 0.05 Å, and its bond to Ge, of 2.46 Å, lengthens by 0.12 Å.", "The following capture's numbers are only for information, and aren't settled, since the energy of one of its two charges isn't. At a charge of 0 the defect can capture a hole from the valence-band top, which frees 0.71 eV. The atoms then move, by 3.6 amu^½ Å in mass-weighted distance, and give 0.26 eV to phonons, so the emission peaks at 0.45 eV. Of that relaxation, 0.05 eV is the correction for the cell's size, mostly for the ions' polarisation beyond it. The motion and its forces are only those within the cell. By the forces that set off that motion, the phonons' mean energy is 23 meV, and so the Huang–Rhys factor is 11. That makes the band 0.18 eV wide at half its height in the cold, and 0.28 eV at 300 K. The two states' parabolas cross 0.20 eV up, which is the classical barrier to capture without light. Any error in HSE06's gap passes into these energies.", "At a charge of 0 the electron is loosely trapped. In our tests such ones came out up to 1.1 eV deeper than in HSE06, so that charge's energy and levels aren't settled. That charge may be the lowest in mid-gap, so the energy there isn't settled.", "These numbers aren't settled, and are only for information. The charges that came out stable are +1, 0 and −1. With the Fermi level at the valence-band top, the formation energy came out at 1.38 eV at a charge of 0. A localised carrier's energy is from an orbital of the distorted cell without it, and moves with its band edge from r²SCAN to HSE06. Counted from the valence-band top, the runs put the level (+1/0) at 0.71 eV and the level (0/−1) at 0.78 eV. In mid-gap the formation energy came out at 1.14 eV.", "With the Fermi level at the valence-band top, the formation energy is 4.11 eV at a charge of +3. By these runs that charge is never stable, and in a larger cell the defect may not keep it.", "The remaining notes are on the crystal's structure and ground state.", "At its size, the gap in r²SCAN+rVV10 is typically 20 to 40% too narrow, by our tests, and can be under half the real one."], "on_the_method": {"known_error": "Twenty donors' levels were 0.15 eV from measured ones on average, but the seven deeper than 0.1 eV were 0.4 off and the worst 1.4; formation energies were 0.5 eV off for Schottky and Frenkel pairs, nearly all in halides, and a like calculation of neutral oxygen vacancies was 0.8 eV off."}}, "run_times": {"this_property": ["Our DFT code, r²SCAN single point (20 atoms, 20 k-points): 18 s on 4 vCPUs (AMD EPYC).", "Our DFT code, r²SCAN single point (20 atoms, 72 k-points): 11 s on 16 vCPUs (AMD EPYC).", "Our DFT code, r²SCAN single point with band energies, 5 runs (20 atoms): from 12 s (36 k-points, bands at 4 k-points) to 28 s (40 k-points, bands at 103 k-points) on 16 vCPUs, summing to 95 s.", "Our DFT code, HSE06 single point with band energies (20 atoms, 36 k-points, bands at 2 k-points): 4.2 min on 32 vCPUs (Intel Xeon).", "Our DFT code, r²SCAN DFPT Γ-point phonons, permittivity and Born charges with their ground state (20 atoms, 40 k-points, further k-points of its own for the field's response): 3.3 min on 16 vCPUs (Intel Xeon).", "pydefect, finite-size charge corrections, 34 runs: 2 to 5 s each on 4 vCPUs, summing to 95 s.", "Its runs, timed or not, include those on the perfect crystal, and any on an element, but not those behind its hull of competing phases."]}}